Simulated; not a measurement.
{"formula": "RaMgF4", "space_group": "Cmc2_1", "property": "refractive index and optical absorption", "method": {"name": "r²SCAN by independent particles, moved to HSE06's gap, without excitons, local fields, phonons or spin–orbit coupling", "program": "dft", "known_error": "In our tests on 54 crystals with direct gaps over 1.2 eV, it missed the refractive index measured below the gap by 3% on average, while Abbe numbers were about a quarter too high, and absorption near the edge was often only half the measured."}, "notes": ["The onsets rest on HSE06's gap, which is too narrow in such halides, and leave out excitons, which lower a real edge and so take back part of that error. In our tests on five, that gap lay from 1.5 eV under the measured edge of absorption to 0.3 above it.", "The remaining notes are on the crystal's structure and ground state.", "Nearly all the compounds of Ra from which the hull is built are copies of like elements' compounds, so a missing competing phase is likelier than usual.", "The gap of a halide in r²SCAN is typically 25 to 35% too narrow, by our tests.", "With spin–orbit coupling a gap in r²SCAN is usually too narrow, so it needn't be nearer the real one than the gap without."], "caution": "Some of these results are doubtful; see the notes after them.", "values": {"refractive_index_at_long_wavelengths": 1.51, "electronic_permittivity": 2.29, "refractive_index_at_589_nm": 1.52, "refractive_index_at_589_nm_by_polarisation": {"along a": 1.52, "along b": 1.51, "along c": 1.52}, "birefringence_at_long_wavelengths": 0.012, "birefringence_at_589_nm": 0.012, "abbe_number": 100, "onset_of_direct_absorption_at_1_per_μm_eV": 8.92, "onset_above_band_gap_eV": 0.09, "onset_of_direct_absorption_at_10_per_μm_eV": 9.72, "direct_absorption_at_589_nm_per_μm": 0, "efficiency_of_an_ideal_solar_cell_0.5_μm_thick_by_direct_absorption_percent": 0.0}, "structure": {"cell": {"a": 4.217, "b": 14.399, "c": 5.883}, "sites": [["Ra", "4a", 0, 0.1408, 0], ["Mg", "4a", 0, 0.4101, 0.0084], ["F", "4a", 0, 0.0805, 0.5092], ["F", "4a", 0, 0.3112, 0.2315], ["F", "4a", 0, 0.3182, 0.7698], ["F", "4a", 0, 0.4938, 0.2733]], "relaxed_in": "r²SCAN", "starting_structure": "a guess, made by putting other elements into another crystal's structure, with its cell estimated from like compounds, by learned potentials and a fit to DFT's volumes"}, "ground_state": {"method": "r²SCAN", "program": "dft", "energy_above_hull_meV_per_atom": 7, "magnetic_order": "none"}, "notes_on_the_results": {"notes": ["Every transition is moved up by 1.21 eV, which makes the least direct gap 8.84 eV, as in HSE06. That is also its band gap.", "The transition across r²SCAN's least direct gap, at Γ, is allowed: its Kane energy 2|p|²/m is 1.53 eV, as a mean over polarisations (0.00 along a, 0.00 along b and 4.6 along c). Another strong transition lies only 0.09 eV higher, and isn't counted.", "Some polarisation reaches 1 per μm at 8.87 eV, and at 8.99 eV all of them do, a spread of 0.12 eV. By axis, it is first reached at 8.92 eV along a, 8.99 eV along b and 8.87 eV along c.", "Up to 16 eV, the mean ε₂, smoothed by 0.1 eV, has peaks of 2.6 at 12.2 eV and 2.6 at 12.8 eV.", "Spin–orbit coupling, which is left out, narrows the least direct gap by 0.16 eV, and may move the onsets by as much."]}, "run_times": {"this_property": ["HSE06 single point with band energies (12 atoms, 36 k-points, bands at 5 k-points): 18 s on 16 vCPUs (AMD EPYC).", "r²SCAN single point with independent-particle optics, 2 runs (12 atoms, 120 k-points): 48 s (1 k-point for the optics, 41 empty bands) and 6.9 min (56 empty bands, k·p interpolation between the k-points) on 4 vCPUs (Intel Xeon).", "Together these used 36 vCPU-minutes."]}}